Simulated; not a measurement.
{"series": "The residual resistivity of Rh (fcc) with Si on sites of Rh", "what_changes": "their number", "about": "These values are gathered from the members' own records, and the series may have further members that aren't given here. A pair of members is compared in the methods that have both. The methods disagree on it if two put it in opposite orders, each by more than any stated margin, and it's otherwise too close to tell if one is within that margin. Signs are counted likewise. A percentage is null where the mean size is within the margin. Agreement between methods doesn't show that they're right.", "quantities": [{"quantity": "the residual resistivity, in µΩ·cm", "methods_and_checks": ["The Kubo–Greenwood formula on plane-wave DFT in VASP, with our own extrapolation from an added scattering rate η to none, in three random supercells of about 200 sites, with their atoms at rest after relaxations by a learned potential and then PBEsol. The cells' scatter leaves a value unsure by several per cent or more, in all the methods alike, so close members' order is unsure. We didn't calculate whether a crystal would hold so much disorder. We compared about 680 of our results with about 3 defects for each 100 sites, in PBEsol, with the dilute limit by another method and program, which they needn't match exactly. In hosts with ample carriers, about 530 defects with no spin gave a median of 0.99 times that limit, with four fifths between 0.78 and 1.22 times, and all between 0.3 and 2.5. Another 70 weak scatterers, whose limit is under 5 µΩ·cm, gave 0.8 to 2.3 times, and 34 that were run with spin 0.2 to 1.9. In semimetals and other hosts with few carriers, 46 gave 0.1 to 3.3 times. That leaves out the cases that we call unresolved and ten whose guests lay in another place, and no larger amount was compared. The functionals share these errors, so their spread is no bound on them. This method narrowly passed its lab check on crystals. r²SCAN (or PBEsol, for three with moments) was off by a factor of 1.32 on average, where our limit for passing is 1.35, against the measured residual resistivities of 21 crystals with 2 to 26% of vacancies or solutes. It gave 0.6 to 1.3 times the measured value, but 3.5 times for one nitride whose perfect crystal is unstable. It put in the right order all ten pairs that differ only in amount, and whose measured values differ by over 20%. None had interstitials or exchanged atoms, and none was of NiAl, TiN, Ru, Mo, Rh or Ir."], "members": [{"member": "2.9 for each 100 of all its sites", "r²SCAN": 10.1, "PBEsol": 10.4, "LDA": 10.3}, {"member": "5.8 for each 100 of all its sites", "r²SCAN": 21.1, "PBEsol": 21.2, "LDA": 21.1}, {"member": "12.0 for each 100 of all its sites", "r²SCAN": 45.2, "PBEsol": 44.5, "LDA": 44.3}], "agreement": {"margin": 2.0, "all methods": {"on_each_member's_sign": {"agree": 3, "disagree": 0}, "on_each_pair's_order": {"agree": 3, "disagree": 0}}, "PBEsol against r²SCAN": {"on_each_member's_sign": {"agree": 3, "disagree": 0}, "on_each_pair's_order": {"agree": 3, "disagree": 0}, "mean_difference": -0.1, "mean_absolute_difference_as_percent_of_the_mean_size": 1.4, "mean_absolute_difference_in_changes_between_members_as_percent_of_their_mean_size": 2.8}, "LDA against r²SCAN": {"on_each_member's_sign": {"agree": 3, "disagree": 0}, "on_each_pair's_order": {"agree": 3, "disagree": 0}, "mean_difference": -0.233, "mean_absolute_difference_as_percent_of_the_mean_size": 1.4, "mean_absolute_difference_in_changes_between_members_as_percent_of_their_mean_size": 3.1}}}]}